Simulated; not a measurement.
{"formula": "Cu3Zn3(AsO4)4", "space_group": "P2_1/c", "property": "relaxed structure and formation energy", "method": {"name": "r²SCAN+U (U = 3 eV on Cu)", "program": "dft", "known_error": "On oxides, oxysalts and halides of mono- and divalent Cu in our tests, each left out of the fit of its elements' energies, it missed measured formation enthalpies by 0.02 eV per atom on average. Its competing phases and elements may have used any of our builds. Put on one zero, their energies agreed within 0.13 meV per atom in nine of ten, but about one magnetic run in fifty ended in another state."}, "notes": ["A learned potential took the relaxation's first steps, and DFT finished it. No distortion of lower symmetry was looked for, except any that an order of spins or orbitals brings, so the crystal may be unstable against one.", "The hull is built from a list of measured and predicted phases of these elements, in the same method. Most of those were relaxed by a learned potential and then loosely by DFT, which in a few left the potential's cell as it was.", "The energies of the metals with a U, and of O₂, F₂ and Cl₂, each have a shift that is fitted to measured formation enthalpies.", "A label such as Cu1 counts that element's sites, in the structure's order.", "Our list of phases has no other structure of this formula, so none was compared.", "In our tests on ten oxides and oxychlorides of divalent Cu, the gap in r²SCAN with a U missed measured ones by 0.4 eV on average, and was from 1.0 too narrow to 0.4 too wide.", "r²SCAN+U can choose the wrong magnetic order, or give one to a crystal that really has none."], "caution": "Some of these results are doubtful; see the notes after them.", "values": {"formation_energy_eV_per_atom": -1.386, "energy_above_hull_meV_per_atom": 25, "band_gap_eV": 1.99, "gap_is_direct": false, "least_direct_gap_eV": 2.1, "density_g_per_cm3": 5.01, "volume_Å3_per_atom": 12.01, "magnetic_order": "ferrimagnetic", "kind_of_order_is_decided_in_this_method": false, "net_moment_μB_per_formula_unit": 1.0, "dimensions_of_bonding": 3, "is_polar": false, "nearest_neighbours_Å": {"As–O": 1.65, "Zn–O": 1.9, "Cu–O": 1.91}, "neighbours": {"Cu1": "4 O (2 at 1.92 and 2 at 1.97 Å) [CuO₄ square, angles 83 to 97°]", "Cu2": "5 O at 1.91 to 2.11 Å [CuO₅ trigonal bipyramid]", "Zn1": "6 O (2 at 1.98, 2 at 2.10 and 2 at 2.18 Å) [ZnO₆ octahedron, angles 82 to 98°]", "Zn2": "5 O at 1.90 to 2.33 Å", "As1 and As2": "4 O at 1.65 to 1.75 Å [AsO₄ tetrahedron, angles 103 to 116°]", "O1, O4 and O8": "1 As at 1.69 Å, 1 Cu at 1.92 to 2.11 Å and 1 Zn at 2.10 to 2.33 Å", "O2": "1 As at 1.75 Å, 2 Cu at 1.97 and 2.10 Å and 1 Zn at 2.19 Å", "O3 and O7": "1 As at 1.65 Å and 1 Zn at 1.90 to 1.98 Å (As–O–Zn 132 to 137°)", "O5 and O6": "1 As at 1.72 Å, 1 Cu at 1.91 to 2.02 Å and 1 Zn at 2.01 to 2.04 Å"}, "shortest_distances_of_other_pairs_Å": {"Cu–Zn": 2.99, "Cu–Cu": 3.57}, "lowest_mixture_of_other_formulas": [{"formula": "CuZn2(AsO4)2", "space_group": "P-1", "share_of_atoms": 0.75, "formation_energy_eV_per_atom": -1.489, "structure_is_from": "the Materials Project"}, {"formula": "Cu3(AsO4)2", "space_group": "P2_1/c", "share_of_atoms": 0.25, "formation_energy_eV_per_atom": -1.177, "structure_is_from": "the Materials Project"}], "energy_above_that_mixture_meV_per_atom": 25}, "structure": {"cell": {"a": 8.523, "b": 5.089, "c": 15.432, "beta": 111.09}, "sites": [["Cu", "2a", 0, 0, 0], ["Cu", "4e", 0.2928, 0.005, 0.6223], ["Zn", "2d", 0.5, 0, 0.5], ["Zn", "4e", 0.1987, 0.5497, 0.7158], ["As", "4e", 0.0849, 0.4942, 0.8978], ["As", "4e", 0.4645, 0.5109, 0.3512], ["O", "4e", 0.004, 0.7016, 0.3956], ["O", "4e", 0.0711, 0.7139, 0.0916], ["O", "4e", 0.1068, 0.097, 0.3], ["O", "4e", 0.2543, 0.078, 0.4932], ["O", "4e", 0.3125, 0.5907, 0.2458], ["O", "4e", 0.3461, 0.1117, 0.154], ["O", "4e", 0.4061, 0.68, 0.4261], ["O", "4e", 0.4812, 0.1835, 0.3691]], "relaxed_in": "r²SCAN+U (U = 3 eV on Cu)", "before_relaxation": {"source": "a calculated one from the Materials Project", "space_group": "P2_1/c", "cell": {"a": 8.712, "b": 5.128, "c": 15.668, "beta": 111.87}, "sites": [["Cu", "2a", 0, 0, 0], ["Cu", "4e", 0.2876, 0.005, 0.6207], ["Zn", "2d", 0.5, 0, 0.5], ["Zn", "4e", 0.2213, 0.5217, 0.7305], ["As", "4e", 0.0811, 0.5056, 0.8998], ["As", "4e", 0.459, 0.5077, 0.3487], ["O", "4e", 0.0056, 0.6785, 0.3931], ["O", "4e", 0.0705, 0.6921, 0.0801], ["O", "4e", 0.0922, 0.0966, 0.3], ["O", "4e", 0.2599, 0.0659, 0.4935], ["O", "4e", 0.3054, 0.6, 0.2429], ["O", "4e", 0.3499, 0.1087, 0.1536], ["O", "4e", 0.4055, 0.6744, 0.4262], ["O", "4e", 0.4607, 0.1726, 0.3598]]}}, "notes_on_the_results": {"notes": ["Through its 4 O, Cu1 shares edges with 2 Zn, and corners with 2 Cu (Cu–O–Cu 125°) and 4 As. Through its 5 O, Cu2 shares edges with 2 Zn, and corners with 1 Cu (Cu–O–Cu 125°), 1 Zn and 5 As. Through its 6 O, Zn1 shares edges with 2 Cu, and corners with 6 As. Through its 5 O, Zn2 shares edges with 2 Cu, and corners with 1 Cu and 5 As. Through its 4 O, As1 shares corners with 4 Cu and 4 Zn. Through its 4 O, As2 shares corners with 3 Cu and 4 Zn.", "The formation energy is relative to Cu's fitted energy, hcp Zn, black As (not its usual form) and O₂'s fitted energy.", "The magnetic order is undecided, since the lowest states are too close to rank with confidence.", "The gap depends on the order: in r²SCAN+U and on the same k-points, another state, with opposed spins and no net moment, has a gap that is 0.17 eV wider.", "Occupations of the d shells' natural orbitals, out of 1 for each spin, with U = 3 eV on Cu: Cu1, majority 1.00 × 3, 0.99, 0.98 and minority 1.00 × 3, 0.98, 0.32; Cu2, majority 1.00 × 3, 0.99 × 2 and minority 1.00 × 3, 0.99, 0.29.", "The electrons with a U may settle in several states, and this is the lowest that a search found in this cell.", "The band gap runs from the top of the valence bands at the zone-boundary point k = (0.5, 0.5, −0.5) in the minority spin to the bottom of the conduction bands at the zone-boundary point k = (0, 0.5, 0.5) in the other. The least direct gap within one spin lies at the zone-boundary point k = (0.5, 0.5, −0.5). Here k is in the reciprocal axes of the conventional cell."]}, "run_times": {"relaxation_and_ground_state": ["The learned potential PET-MAD, first guess at the structure, which DFT may not use (52 atoms): 22 s on 4 vCPUs (AMD EPYC).", "r²SCAN+U single point, 33 runs: from 9 s (52 atoms, 18 k-points, light settings) to 5.1 min (104 atoms, 36 k-points, spin-polarised) on 16 vCPUs, summing to 31 min.", "r²SCAN+U search for the lowest filling of the orbitals, 2 runs (52 atoms, 6 k-points, spin-polarised, light settings): 92 s to 18 min each on 4 vCPUs (Intel Xeon).", "r²SCAN+U relaxation (52 atoms, 18 k-points, spin-polarised, 8 steps): 76 s on 16 vCPUs (Intel Xeon).", "r²SCAN+U single point with band energies, 2 runs (52 atoms, 72 k-points, spin-polarised): 45 s (bands at 24 k-points) and 2.6 min (bands at 44 k-points) on 16 vCPUs.", "Together these used 11 vCPU-hours."]}}